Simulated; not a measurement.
{"formula": "Ni2Zn13", "space_group": "P-1", "property": "relaxed structure and formation energy", "method": {"name": "r²SCAN", "program": "dft", "known_error": "On alloys and other crystals with few anions or none in our tests, it missed measured formation enthalpies by 0.05 eV per atom and volumes by 1.5% on average. Its competing phases and elements may have used any of our builds. Put on one zero, their energies agreed within 0.13 meV per atom in nine of ten, but about one magnetic run in fifty ended in another state."}, "notes": ["A learned potential took the relaxation's first steps, and DFT finished it. No distortion of lower symmetry was looked for, except any that an order of spins or orbitals brings, so the crystal may be unstable against one.", "The hull is built from a list of measured and predicted phases of these elements, in the same method. Most of those were relaxed by a learned potential and then loosely by DFT, which in a few left the potential's cell as it was.", "In our tests the cohesive energies of 22 transition metals missed by 0.4 eV per atom on average, and a compound carries its elements' errors in proportion.", "The states at the Fermi level are averaged over about 0.1 eV.", "A label such as Zn1 counts that element's sites, in the structure's order.", "The formation energy is relative to ferromagnetic fcc Ni and hcp Zn.", "Our list of phases has no other structure of this formula, so none was compared."], "structure": {"cell": {"a": 4.578, "b": 6.761, "c": 7.106, "alpha": 105.02, "beta": 103.11, "gamma": 91.66}, "sites": [["Ni", "2i", 0.0817, 0.3639, 0.2527], ["Zn", "1a", 0, 0, 0], ["Zn", "2i", 0.1511, 0.7301, 0.485], ["Zn", "2i", 0.1791, 0.6543, 0.1058], ["Zn", "2i", 0.2529, 0.1152, 0.7489], ["Zn", "2i", 0.2967, 0.0686, 0.3768], ["Zn", "2i", 0.383, 0.4455, 0.6369], ["Zn", "2i", 0.4632, 0.7916, 0.8797]], "relaxed_in": "r²SCAN", "before_relaxation": {"source": "a calculated one from the Alexandria database", "space_group": "P-1", "cell": {"a": 4.656, "b": 6.951, "c": 7.142, "alpha": 104.86, "beta": 103.01, "gamma": 91.28}, "sites": [["Ni", "2i", 0.0834, 0.362, 0.2543], ["Zn", "1a", 0, 0, 0], ["Zn", "2i", 0.1538, 0.7296, 0.4806], ["Zn", "2i", 0.198, 0.6407, 0.0969], ["Zn", "2i", 0.2559, 0.1276, 0.7564], ["Zn", "2i", 0.2908, 0.0677, 0.3785], ["Zn", "2i", 0.3774, 0.448, 0.6371], ["Zn", "2i", 0.4596, 0.7948, 0.8732]]}}, "values": {"formation_energy_eV_per_atom": -0.082, "energy_above_hull_meV_per_atom": 64, "cohesive_energy_eV_per_atom": 1.98, "band_gap_eV": 0.0, "states_at_fermi_level_per_eV_per_atom": 0.26, "unenhanced_sommerfeld_coefficient_mJ_per_K2_per_mol_of_atoms": 0.61, "density_g_per_cm3": 7.8, "volume_Å3_per_atom": 13.73, "magnetic_order": "none", "dimensions_of_bonding": 3, "is_polar": false, "nearest_neighbours_Å": {"Zn–Zn": 2.48, "Ni–Zn": 2.52}, "neighbours": {"Ni": "11 Zn at 2.52 to 2.68 Å", "Zn1 and Zn2": "10 Zn at 2.54 to 2.76 Å and 2 Ni at 2.55 to 2.60 Å", "Zn3": "8 Zn at 2.52 to 2.91 Å and 2 Ni at 2.52 and 2.53 Å", "Zn4": "11 Zn at 2.57 to 2.82 Å", "Zn5": "1 Ni at 2.52 Å and 11 Zn at 2.62 to 2.91 Å [anticuboctahedron]", "Zn6": "8 Zn at 2.48 to 2.69 Å and 3 Ni (1 at 2.59, 1 at 2.67 and 1 at 2.68 Å)", "Zn7": "9 Zn at 2.48 to 2.86 Å and 2 Ni at 2.55 and 2.61 Å"}, "shortest_distances_of_other_pairs_Å": {"Ni–Ni": 3.77}, "lowest_mixture_of_other_formulas": [{"formula": "Ni3Zn22", "space_group": "C2/m", "share_of_atoms": 0.606, "formation_energy_eV_per_atom": -0.132, "structure_is_from": "the Materials Project"}, {"formula": "Ni2Zn11", "space_group": "I-43m", "share_of_atoms": 0.394, "formation_energy_eV_per_atom": -0.168, "structure_is_from": "the Materials Project"}], "energy_above_that_mixture_meV_per_atom": 64}, "notes_on_the_results": {"notes": ["The relaxed crystal is itself among the listed phases, one from Alexandria.", "No lower state came from starting with parallel or opposed spins.", "Its electrons could fill whole bands, but these overlap the next by at least 1.66 eV."]}, "run_times": {"relaxation_and_ground_state": ["The learned potential PET-OMat, first guess at the structure, which DFT may not use (15 atoms): 14 s on 4 vCPUs (AMD EPYC).", "r²SCAN single point (15 atoms, 45 k-points, spin-polarised): 20 s on 4 vCPUs (AMD EPYC).", "r²SCAN single point, 11 runs: from 10 s (15 atoms, 160 k-points, light settings) to 41 s (30 atoms, 96 k-points, spin-polarised, light settings) on 16 vCPUs (AMD EPYC), summing to 4.2 min.", "r²SCAN relaxation, 2 runs (15 atoms, 5 steps): 21 s (200 k-points) and 48 s (468 k-points) on 16 vCPUs (AMD EPYC).", "r²SCAN single point with band energies (15 atoms, 240 k-points, bands at 578 k-points): 41 s on 16 vCPUs (AMD EPYC).", "Together these used 98 vCPU-minutes."]}}